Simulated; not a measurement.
{"formula": "K3La3SnS8", "space_group": "R-3m", "property": "Mössbauer parameters", "of": {"nucleus": "119Sn"}, "method": {"name": "r²SCAN+rVV10", "program": "dft", "known_error": "In our tests its isomer shifts missed 27 measured ones by 0.12 mm/s on average, and its splittings were typically a quarter off, and too large for tin(II)."}, "notes": ["The parameters are for atoms at rest. Velocities are for the γ ray of 23.87 keV. The splitting has the sign of eQVzz, for the excited level's tabulated quadrupole moment Q of −132 mb (Stone, IAEA, INDC(NDS)-0833, 2021).", "The isomer shift is against CaSnO₃ or SnO₂, from the density at the nucleus by a straight line that is fitted to the measured shifts of 27 sites. How well it ranks similar crystals hasn't been tested.", "Spin–orbit coupling is left out, which can move the gradients at and beside Sn. In our tests it moved some heavy elements' by next to nothing, and Bi's in Bi₂Se₃ by over half.", "The remaining notes are on the crystal's structure and ground state.", "The gap in r²SCAN+rVV10 is typically 20 to 30% too narrow, by our tests."], "structure": {"cell": {"a": 8.324, "c": 22.122}, "sites": [["K", "9d", 0.5, 0, 0.5], ["La", "9e", 0.5, 0, 0], ["Sn", "3a", 0, 0, 0], ["S", "6c", 0, 0, 0.2629], ["S", "18h", 0.151, 0.849, 0.0662]], "relaxed_in": "r²SCAN+rVV10", "starting_structure": "a calculated one from the Alexandria database"}, "values": {"sites": {"Sn": {"isomer_shift_mm_per_s": 1.09, "quadrupole_splitting_mm_per_s": 0.07, "Vzz_1e21_V_per_m2": -0.87, "asymmetry": 0, "Vzz_axis": "along c"}}}, "ground_state": {"method": "r²SCAN+rVV10", "program": "dft", "energy_above_hull_meV_per_atom": 65, "magnetic_order": "none"}, "notes_on_the_results": {"notes": ["By Löwdin's projections, Sn's valence shell holds 1.16 s and 1.94 p electrons, of which the p orbital along the axis of Vzz holds 0.66 electrons, and the two across it 0.64 each on average. These counts move charge from anions to cations, so they compare only between sites with like neighbours, and to about 0.03 electron. In our tests an imbalance of under 0.2 electron followed the gradient poorly. In a few test crystals an s electron was worth about +3.6 mm/s of shift, and a p electron −0.4."]}, "run_times": {"this_property": ["r²SCAN+rVV10 single point with electric field gradients (15 atoms, 108 k-points): 53 s on 4 vCPUs (Intel Xeon).", "r²SCAN+rVV10 single point (15 atoms, 108 k-points): 82 s on 4 vCPUs (Intel Xeon).", "Together these used 9.0 vCPU-minutes."]}}